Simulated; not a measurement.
{"formula": "Ca3Ge2P4", "space_group": "P2_1/c", "property": "spin–orbit splittings at the band edges", "method": {"name": "r²SCAN with spin–orbit coupling", "program": "dft", "known_error": "In our tests on 11 semiconductors with no atom heavier than tellurium, r²SCAN's split-off energies were typically 5% under the measured ones (in Carrier and Wei, arXiv:cond-mat/0403409), while its gaps are usually too narrow, and its spin splittings have had only one test against measurement (Sakano et al., arXiv:1205.3005)."}, "notes": ["The bands, and so the gap, were made self-consistent with spin–orbit coupling, with no atom moved.", "The crystal has an inversion, which with time reversal keeps every level twofold, so no band's spins are split.", "Coordinates of k are in the reciprocal axes of the conventional cell."], "structure": {"cell": {"a": 7.127, "b": 17.474, "c": 7.056, "beta": 111.73}, "sites": [["Ca", "4e", 0.2157, 0.1831, 0.0117], ["Ca", "4e", 0.2571, 0.0607, 0.5115], ["Ca", "4e", 0.2622, 0.5596, 0.5043], ["Ge", "4e", 0.2092, 0.6259, 0.0303], ["Ge", "4e", 0.3187, 0.742, 0.9158], ["P", "4e", 0.0049, 0.5592, 0.7502], ["P", "4e", 0.0367, 0.6852, 0.224], ["P", "4e", 0.4905, 0.1974, 0.7731], ["P", "4e", 0.4998, 0.5661, 0.2448]], "relaxed_in": "r²SCAN", "starting_structure": "a measured one from the Crystallography Open Database"}, "values": {"r²SCAN_gap_without_the_coupling_eV": 1.0, "r²SCAN_gap_with_the_coupling_eV": 1.0, "valence_top_at": "Γ", "conduction_bottom_at": "near k = (0.5, 0, −0.48)", "valence_spin_splitting_meV": 0, "valence_spin_splitting_coefficient_α_eV_Å": 0, "conduction_spin_splitting_meV": 0, "conduction_spin_splitting_coefficient_α_eV_Å": 0}, "ground_state": {"method": "r²SCAN", "program": "dft", "energy_above_hull_meV_per_atom": 0, "magnetic_order": "none"}, "notes_on_the_results": {"notes": ["Without the coupling, neither edge is a threefold level that lies clear of the other bands, so no split-off energy is given.", "The remaining notes are on the crystal's structure and ground state.", "At its size, the gap in r²SCAN is typically 20 to 40% too narrow, by our tests, and can be under half the real one."]}, "run_times": {"this_property": ["r²SCAN+SOC single point with band energies (36 atoms, 12 k-points, with a search for the band edges over many further k-points): 41 s on 16 vCPUs (AMD EPYC)."]}}